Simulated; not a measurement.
{"property": "binding energies and charge levels of a defect pair", "host": "wurtzite BeO", "formula": "BeO", "space_group": "P6_3mc", "defect": "F on a site of O next to a vacancy of O", "symbol": "F_O–v_O", "method": "The defects' values and the gaps are calculated by DFT, and not measured. The main ones are the hybrid HSE06's, with PBE0's and r²SCAN's beside them where those were obtained. The program is the DFT code, a plane-wave PAW code, at 420 eV, with one mean-value k-point in each supercell. In every functional the cell is held at r²SCAN's lattice, and the host's sites and the distances between them are r²SCAN's. At each charge r²SCAN relaxed many starts in the small cell (sites, bonds made or broken, spins and random moves), and the best of those in the main cell. HSE06 then relaxed the best few at the charges that might be stable, with further starts where a carrier might settle on one atom. PBE0, whose gap is wider, relaxed HSE06's lowest states again. Charged cells have Kumagai and Oba's correction (Phys. Rev. B 89, 195205), by our own code, with the static permittivity. Band edges are the perfect crystal's in the same functional, a hybrid's from a coarse mesh plus r²SCAN's change to a fine one, and they aren't shifted to the measured gap. As a check of the size, r²SCAN's lowest structures were relaxed again in the large cell. There is no spin–orbit coupling, dispersion term or vibrational energy. Each run's spin is collinear and fixed. Open shells with no net spin were tried only on dangling bonds in a covalent crystal, or where some moments had turned over by themselves. Holes on separate anions were mostly tried only with parallel spins, so their net spin is undecided.", "known_error": "Against 60 measured levels of pairs, most of them in Si and none a deep one in an oxide, this method's HSE06 missed by 0.09 eV on average and by at most 0.42, so close levels or spins may be in the wrong order, and 14 of the 60 came out metastable or at or beyond a band's edge. Against 18 measured binding energies HSE06 missed by 0.21 eV on average and by at most 0.74, nearly always binding too strongly. Other functionals' values weren't checked against measurements. Levels in wide-gap oxides and nitrides are probably less sure, since they move with the share of exact exchange. The large cell moved about 95% of r²SCAN's levels and bindings by 0.09 eV or less, though it tends to move a layered host's further. Searching 61 defects again, with three times the random moves, found a lower state in HSE06 for 5 of them, by 0.2 to 0.5 eV, and at 7 of 183 stable charges.", "definitions": "The two parts are nearest neighbours of their kinds of site, and an interstitial lies beside its partner or on an atom beside it. A binding energy is the separate parts' energy less the pair's, so it's positive where they attract. At a fixed charge the parts share it in the cheapest way that their counted states allow, which may leave a hole (h⁺) or an electron (e⁻) to the crystal. At a given Fermi level each has its own stable charge, and electrons come and go at that level. A neutral defect is the lowest of its neutral state and its charged ones with their carriers given to the crystal, at the band's edge or self-trapped. Each charge has the lowest sites, shape and spin that were found for it, so a level may join states on unlike sites. Levels are thermodynamic. Stable charges, structures and unlabelled values are HSE06's. A level at or just beyond an edge is of a localised state, and may lie inside the real gap, above all where HSE06's is too narrow. Another functional's values are for the same charges, from its own valence band, and may lie outside its own gap. They're left out where no such state was obtained in it, or its lowest isn't counted. A state isn't counted if a carrier has over 30% of its weight spread on the far half of the atoms, so shallow, hydrogen-like levels are missing, and such a donor or acceptor shows as charged across the gap. Nor is one in which the host breaks down at an extreme charge, by joining its anions with more holes than the parts bring or by further atoms leaving their sites, though most that have a milder charge's shape do count, as do most pairs with v_O at +2. Such states weren't searched in full. A state's energy is its cell's less the perfect cell's, with its electrons exchanged at the valence band's top and no reservoir for its atoms. Its nearest atoms are in Å from its middle. An atom's moment is the spin in its share of the cell, which can be a neighbour's dangling bond's. A small v is a vacancy.", "notes_with_values_in_HSE06_unless_they_name_another_method": ["Some of these results are doubtful; see the notes after them."], "band_gap_eV": {"HSE06": 9.58, "PBE0": 10.33, "r2SCAN": 8.55}, "binding_energies": {"at_fixed_charge": [{"reaction": "F_O(+1) + v_O(+2) → F_O–v_O(+3)", "binding_eV": {"HSE06": -1.11, "PBE0": -1.11, "r2SCAN": -1.14, "r2SCAN_in_the_large_cell": -1.13}}, {"reaction": "F_O(+1) + v_O(0) → F_O–v_O(+1)", "binding_eV": {"HSE06": 0.06, "PBE0": 0.06, "r2SCAN": 0.07, "r2SCAN_in_the_large_cell": 0.07}}, {"reaction": "F_O(0) + v_O(0) → F_O–v_O(0)", "binding_eV": {"HSE06": 1.17, "PBE0": 1.17, "r2SCAN": 1.22, "r2SCAN_in_the_large_cell": 1.22}}, {"reaction": "F_O(-1) + v_O(0) → F_O–v_O(-1)", "binding_eV": {"HSE06": 1.23, "PBE0": 1.23, "r2SCAN": 1.3, "r2SCAN_in_the_large_cell": 1.3}}, {"reaction": "F_O(-1) + v_O(-1) → F_O–v_O(-2)", "binding_eV": {"HSE06": 1.46, "PBE0": 1.46, "r2SCAN": 1.54, "r2SCAN_in_the_large_cell": 1.54}}], "by_fermi_level_in_HSE06": [{"fermi_level": "the valence band's top", "reaction": "F_O(+1) + v_O(+2) → F_O–v_O(+3)", "binding_eV": {"HSE06": -1.11}}, {"fermi_level": "mid-gap", "reaction": "F_O(+1) + v_O(0) → F_O–v_O(+1)", "binding_eV": {"HSE06": 0.06}}, {"fermi_level": "the conduction band's bottom", "reaction": "F_O(-3) + v_O(-4) → F_O–v_O(-2) + 5 e⁻", "doubt": "Undecided, since in HSE06 it would move by +1.4 eV with the rearranged states that aren't counted.", "binding_eV": {"HSE06": -2.69}}], "between_neutral_defects_in_HSE06": {"binding_eV": {"HSE06": 1.17}, "with_their_carriers_in_the_crystal": []}}, "stable_charges_in_HSE06": [3, 1, 0, -1, -2], "charge_transition_levels": [{"transition": "(+3/+1)", "above_valence_band_eV": {"HSE06": 3.47, "PBE0": 3.84, "r2SCAN": 2.62, "r2SCAN_in_the_large_cell": 2.63}, "below_conduction_band_in_HSE06_eV": 6.11}, {"transition": "(+1/0)", "above_valence_band_eV": {"HSE06": 7.11, "PBE0": 7.5, "r2SCAN": 6.29, "r2SCAN_in_the_large_cell": 6.29}, "below_conduction_band_in_HSE06_eV": 2.46}, {"transition": "(0/-1)", "above_valence_band_eV": {"HSE06": 7.33, "PBE0": 7.71, "r2SCAN": 6.63, "r2SCAN_in_the_large_cell": 6.63}, "below_conduction_band_in_HSE06_eV": 2.25}, {"transition": "(-1/-2)", "above_valence_band_eV": {"HSE06": 8.34, "PBE0": 8.73, "r2SCAN": 7.47, "r2SCAN_in_the_large_cell": 7.46}, "below_conduction_band_in_HSE06_eV": 1.23}], "levels_of_metastable_charges_between": [{"transition": "(+3/+2)", "above_valence_band_eV": {"HSE06": 3.66, "r2SCAN": 2.72}, "below_conduction_band_in_HSE06_eV": 5.91}, {"transition": "(+2/+1)", "above_valence_band_eV": {"HSE06": 3.27, "r2SCAN": 2.52}, "below_conduction_band_in_HSE06_eV": 6.3}], "parts_alone": {"F_O": {"stable_charges_in_HSE06": [1, -1, -3], "charge_transition_levels": [{"transition": "(+1/-1)", "above_valence_band_eV": {"HSE06": 7.81, "PBE0": 8.19, "r2SCAN": 7.08, "r2SCAN_in_the_large_cell": 7.07}, "below_conduction_band_in_HSE06_eV": 1.77}, {"transition": "(-1/-3)", "above_valence_band_eV": {"HSE06": 8.91, "PBE0": 9.3, "r2SCAN": 8.18, "r2SCAN_in_the_large_cell": 8.2}, "below_conduction_band_in_HSE06_eV": 0.67}], "levels_of_metastable_charges_between": [{"transition": "(+1/0)", "above_valence_band_eV": {"HSE06": 8.22, "PBE0": 8.62, "r2SCAN": 7.44, "r2SCAN_in_the_large_cell": 7.44}, "below_conduction_band_in_HSE06_eV": 1.35}, {"transition": "(0/-1)", "above_valence_band_eV": {"HSE06": 7.39, "PBE0": 7.77, "r2SCAN": 6.71, "r2SCAN_in_the_large_cell": 6.7}, "below_conduction_band_in_HSE06_eV": 2.19}, {"transition": "(-1/-2)", "above_valence_band_eV": {"HSE06": 9.42, "PBE0": 9.81, "r2SCAN": 8.6, "r2SCAN_in_the_large_cell": 8.58}, "below_conduction_band_in_HSE06_eV": 0.15}, {"transition": "(-2/-3)", "above_valence_band_eV": {"HSE06": 8.4, "PBE0": 8.79, "r2SCAN": 7.77, "r2SCAN_in_the_large_cell": 7.83}, "below_conduction_band_in_HSE06_eV": 1.18}]}, "v_O": {"stable_charges_in_HSE06": [2, 1, 0, -2, -4], "charge_transition_levels": [{"transition": "(+2/+1)", "above_valence_band_eV": {"HSE06": 4.02, "PBE0": 4.4, "r2SCAN": 3.12, "r2SCAN_in_the_large_cell": 3.12}, "below_conduction_band_in_HSE06_eV": 5.55}, {"transition": "(+1/0)", "above_valence_band_eV": {"HSE06": 4.08, "PBE0": 4.46, "r2SCAN": 3.34, "r2SCAN_in_the_large_cell": 3.34}, "below_conduction_band_in_HSE06_eV": 5.49}, {"transition": "(0/-2)", "above_valence_band_eV": {"HSE06": 8.41, "PBE0": 8.8, "r2SCAN": 7.66, "r2SCAN_in_the_large_cell": 7.65}, "below_conduction_band_in_HSE06_eV": 1.17}, {"transition": "(-2/-4)", "above_valence_band_eV": {"HSE06": 8.83, "PBE0": 9.23, "r2SCAN": 8.07, "r2SCAN_in_the_large_cell": 8.05}, "below_conduction_band_in_HSE06_eV": 0.74}], "levels_of_metastable_charges_between": [{"transition": "(0/-1)", "above_valence_band_eV": {"HSE06": 8.57, "PBE0": 8.96, "r2SCAN": 7.71, "r2SCAN_in_the_large_cell": 7.71}, "below_conduction_band_in_HSE06_eV": 1.01}, {"transition": "(-1/-2)", "above_valence_band_eV": {"HSE06": 8.25, "PBE0": 8.63, "r2SCAN": 7.61, "r2SCAN_in_the_large_cell": 7.59}, "below_conduction_band_in_HSE06_eV": 1.33}, {"transition": "(-2/-3)", "above_valence_band_eV": {"HSE06": 8.93, "PBE0": 9.33, "r2SCAN": 8.11, "r2SCAN_in_the_large_cell": 8.19}, "below_conduction_band_in_HSE06_eV": 0.64}, {"transition": "(-3/-4)", "above_valence_band_eV": {"HSE06": 8.74, "PBE0": 9.13, "r2SCAN": 8.03, "r2SCAN_in_the_large_cell": 7.91}, "below_conduction_band_in_HSE06_eV": 0.84}]}}, "states": [{"method": "HSE06", "charge": 3, "stable_for_fermi_levels_eV": [0.0, 3.47], "net_spin_μB": 0, "structure": "One F lies on a 4-fold site of O, with 3 Be at 1.61 to 1.77 Å. A 4-fold site of O is empty, 2.53 Å from the F. Of the host's other atoms, these have drawn together: Be–Be from 2.68 to 2.19 Å, Be–Be from 2.68 to 2.19 Å and Be–O from 2.72 to 1.77 Å.", "energy_eV": {"HSE06": 321.524}, "of_which_Kumagai_Oba_correction_eV": 1.872, "nearest_atoms": ["F -0.65 0.38 -1.02", "Be 0.70 -0.40 -1.42", "Be -2.16 -0.45 -0.59", "Be -0.69 2.09 -0.58", "Be 0.65 -2.33 1.69", "Be 2.35 0.60 1.69", "Be -1.05 0.61 1.70"], "next_state_found": {"method": "HSE06", "higher_by_eV": {"HSE06": 0.29}, "net_spin_μB": 0, "structure": "One F lies on a 4-fold site of O, with 4 Be at 1.56 to 2.04 Å. A 4-fold site of O is empty, 2.58 Å from the F."}}, {"method": "HSE06", "charge": 2, "stable_for_fermi_levels_eV": null, "net_spin_μB": 1, "structure": "One F lies on a 4-fold site of O, with 4 Be at 1.65 to 2.08 Å. A 4-fold site of O is empty, 2.59 Å from the F. Its largest moments, in μB, are 0.24 on Be, 0.18 on Be, 0.17 on Be and 0.17 on Be.", "energy_eV": {"HSE06": 325.188}, "of_which_Kumagai_Oba_correction_eV": 0.845}, {"method": "HSE06", "charge": 1, "stable_for_fermi_levels_eV": [3.47, 7.11], "net_spin_μB": 0, "structure": "One F lies on a 4-fold site of O, with 4 Be at 1.75 to 2.11 Å. A 4-fold site of O is empty, 2.74 Å from the F.", "energy_eV": {"HSE06": 328.46}, "of_which_Kumagai_Oba_correction_eV": 0.187, "nearest_atoms": ["F -0.67 -0.39 1.13", "Be -0.58 -0.34 -0.97", "Be 2.00 -0.39 -0.62", "Be 0.66 1.93 -0.62", "Be 0.70 0.40 -2.82", "Be 0.78 0.45 1.63", "Be -0.67 -2.08 1.64", "Be -2.14 0.46 1.64"], "next_state_found": {"method": "HSE06", "higher_by_eV": {"HSE06": 0.04}, "net_spin_μB": 0, "structure": "One F lies on a 4-fold site of O, with 4 Be at 1.78 to 1.89 Å. A 4-fold site of O is empty, 2.71 Å from the F."}}, {"method": "HSE06", "charge": 0, "stable_for_fermi_levels_eV": [7.11, 7.33], "net_spin_μB": 1, "structure": "One F lies on a 4-fold site of O, with 3 Be at 1.65 to 1.72 Å. A 4-fold site of O is empty, 2.94 Å from the F. Of the host's other atoms, these have drawn together: Be–Be from 2.69 to 2.16 Å. Its largest moments, in μB, are 0.36 on Be and 0.21 on Be.", "energy_eV": {"HSE06": 335.573}, "of_which_Kumagai_Oba_correction_eV": 0, "nearest_atoms": ["F -1.47 -0.05 -0.04", "Be 0.67 0.83 0.59", "Be 1.40 -1.42 0.52", "Be 1.40 0.02 -1.51", "Be -2.69 0.87 0.60", "Be 2.83 0.91 0.63", "Be -1.23 -1.62 0.59", "Be -1.23 0.04 -1.74"], "next_state_found": {"method": "HSE06", "higher_by_eV": {"HSE06": 0.05}, "net_spin_μB": 1, "structure": "One F lies on a 4-fold site of O, with 3 Be at 1.66 to 1.77 Å. A 4-fold site of O is empty, 2.94 Å from the F. Of the host's other atoms, these have drawn together: Be–Be from 2.68 to 2.20 Å. Its largest moments, in μB, are 0.32 on Be and 0.23 on Be."}}, {"method": "HSE06", "charge": -1, "stable_for_fermi_levels_eV": [7.33, 8.34], "net_spin_μB": 0, "structure": "One F lies 0.38 Å from a 4-fold site of O, with 3 Be at 1.62 to 1.76 Å. A 4-fold site of O is empty, 3.05 Å from the F. Of the host's other atoms, these have drawn together: Be–Be from 2.68 to 2.12 Å, Be–Be from 2.69 to 2.20 Å, Be–Be from 2.68 to 2.22 Å, Be–Be from 2.69 to 2.19 Å and Be–Be from 2.68 to 2.14 Å, and 1 more pairs. Of the host's other atoms, these have drawn apart: Be–O from 1.65 to 2.42 Å.", "energy_eV": {"HSE06": 342.9}, "of_which_Kumagai_Oba_correction_eV": 0.286, "nearest_atoms": ["F -0.73 -0.42 1.27", "Be -0.20 -0.11 -1.13", "Be 0.72 1.84 -0.80", "Be 1.96 -0.30 -0.78", "Be -2.06 0.47 1.55", "Be -0.62 -2.02 1.55", "Be 0.70 0.41 -2.98", "Be 0.73 0.42 0.81"], "next_state_found": {"method": "HSE06", "higher_by_eV": {"HSE06": 0.2}, "net_spin_μB": 0, "structure": "One F lies 0.66 Å from a 4-fold site of O, with 3 Be at 1.51 to 1.77 Å. A 4-fold site of O is empty, 3.34 Å from the F. Of the host's other atoms, these have drawn together: Be–Be from 2.68 to 2.06 Å and Be–Be from 2.68 to 2.23 Å. Of the host's other atoms, these have drawn apart: Be–O from 1.65 to 2.22 Å."}}, {"method": "HSE06", "charge": -2, "stable_for_fermi_levels_eV": [8.34, 9.58], "net_spin_μB": 1, "structure": "One F lies 0.34 Å from a 4-fold site of O, with 3 Be at 1.61 to 1.82 Å. Of the host's other atoms, these have drawn together: Be–Be from 2.72 to 2.04 Å, Be–Be from 2.68 to 2.11 Å and Be–Be from 2.68 to 2.14 Å. Of the host's other atoms, these have drawn apart: Be–O from 1.65 to 2.53 Å. Its largest moments, in μB, are 0.33 on Be.", "energy_eV": {"HSE06": 351.243}, "of_which_Kumagai_Oba_correction_eV": 1.053, "nearest_atoms": ["F 0.00 0.00 0.00", "Be 0.12 -1.57 0.30", "Be -1.31 0.89 0.29", "Be 1.52 0.87 -0.50", "Be 0.81 0.40 -2.35"], "next_state_found": {"method": "HSE06", "higher_by_eV": {"HSE06": 0.28}, "net_spin_μB": 1, "structure": "One F lies 0.30 Å from a 4-fold site of O, with 3 Be at 1.61 to 1.73 Å. Of the host's other atoms, these have drawn together: Be–Be from 2.68 to 2.12 Å, Be–Be from 2.68 to 2.15 Å, O–Be from 2.69 to 1.87 Å and Be–Be from 2.72 to 2.03 Å. Of the host's other atoms, these have drawn apart: Be–O from 1.65 to 2.52 Å. Its largest moments, in μB, are 0.36 on Be."}}], "search": {"charges_tried": [-3, -2, -1, 0, 1, 2, 3], "r2SCAN_relaxations_in_the_small_cell": 348, "r2SCAN_relaxations_in_the_main_cell": 42, "HSE06_relaxations": 28}, "host_crystal": {"lattice": "relaxed in r²SCAN", "primitive_cell_Å": ["2.6903 0.0000 0.0000", "-1.3452 2.3299 0.0000", "0.0000 0.0000 4.3696"], "atoms_Å": ["Be 0.0000 1.5532 0.0005", "Be 1.3452 0.7766 2.1854", "O 0.0000 1.5532 1.6512", "O 1.3452 0.7766 3.8360"], "static_permittivity_in_r2SCAN_xx_yy_zz": [6.7, 6.7, 7.5], "supercells": {"small": {"atoms": 104, "nearest_image_Å": 9.7}, "main": {"atoms": 224, "nearest_image_Å": 12.5, "matrix": [[-3, -5, 1], [-5, -3, -1], [4, 1, -2]], "k_point": [0.105, -0.188, -0.333]}, "large": {"atoms": 456, "nearest_image_Å": 16}}}, "notes_on_the_results": {"notes_with_values_in_HSE06_unless_they_name_another_method": ["F_O–v_O(-2) has no site that counts as empty, since an atom has moved to within 1 Å of the vacancy's.", "F_O–v_O(-3) has a state in which atoms of the host have left their sites to take the further electrons, which isn't counted. It would lie under the more positive charges for a Fermi level above 8.20 eV.", "F_O(-3) has more electrons than such parts usually hold, near the conduction band, so some may be the host's own.", "As the cell gives it, F_O would also take the charge -5 within 0.3 eV of the conduction band. That isn't counted, as those electrons may be the host's own, and so may those of any level as near to that band.", "v_O(-4) has more electrons than such parts usually hold, near the conduction band, so some may be the host's own.", "v_O(-4) has no site that counts as empty, since an atom has moved to within 1 Å of the vacancy's.", "v_O(-4) has a charge correction of 3.8 eV, so its energy is less sure.", "v_O(-4) fits a point charge poorly, so its correction may be off by 0.2 eV, by a rough estimate.", "v_O(-4) has a state in which atoms of the host have left their sites to take the further electrons, which isn't counted. It would lie under the more positive charges for a Fermi level above 8.77 eV. The state that is given lies 0.13 eV above it."]}, "run_times": ["search of many r²SCAN relaxations, four at a time, in the small cell, 12 runs (103 to 104 atoms): 395 to 1,326 s each on 16 vCPUs (AMD EPYC).", "r²SCAN relaxation, in the main cell, 45 runs: 31 to 183 s each on 8 vCPUs (AMD EPYC, Intel Xeon).", "HSE06 band edges, in the primitive cell (4 atoms): 8 s on 32 vCPUs (AMD EPYC).", "r²SCAN band edges, in the primitive cell, 2 runs (4 atoms): 6 to 8 s each on 32 vCPUs (AMD EPYC).", "HSE06 relaxation, in the main cell, 29 runs: 5 to 12 s each on one H100.", "r²SCAN relaxation, in the large cell, 6 runs: 4 to 10 s each on one H100.", "PBE0 relaxation, in the main cell, 6 runs: 5 to 7 s each on one H100.", "PBE0 band edges, in the primitive cell (4 atoms): 6 s on 32 vCPUs (AMD EPYC)."]}